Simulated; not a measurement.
{"material": "amorphous Al₅₅Hf₃₄Mg₁₁ oxynitride with 5% N", "family": "amorphous high-κ oxides", "design": {"base": "Al", "second": "Mg", "second_percent": 11, "third": "Hf", "third_percent": 34, "fourth": null, "fourth_percent": 0, "nitrogen": 5}, "nominal_atomic_percent": {"Al": 21.35, "Hf": 13.2, "Mg": 4.27, "N": 3.06, "O": 58.12}, "method": "One cell of this glass, which learned potentials quenched from the melt and DFT then relaxed. One cell's values scatter about the glass's. Springs kept the hot anions from pairing. So fast a quench leaves more disorder than a real glass has, and the composition may really crystallise or unmix. VASP then calculated the cells in r²SCAN+rVV10 at one k-point, without spin. A cell counts as relaxed if no force is over 0.15 eV/Å. A learned potential proposes how the ions follow a strain or a field, and directions in which it slides are pinned. That can leave one cell's modulus a fifth too high. The moduli are Voigt's averages, an upper bound. Neighbours are counted within 1.32 times the cation's usual distance to its three nearest anions, and their means are over the cations. The mean bond length averages each kind of bond's median. The formation energy is from the elements' crystals and molecules, whose runs had their own cutoff and k-meshes, with no correction. The electrons' responses are plain r²SCAN's. The spectrum is of independent electrons on a finer mesh, with the empty bands raised by HSE06's shift. Tauc's line is fitted where α is 30,000 to 200,000 per cm, and no gap is given where it ends well below the cells' lowest transitions. The index is at 633 nm, from ε∞ in a finite field, with that spectrum's dispersion.", "check_against_measurements": {"summary": "Against measurements on dense films and bulk glasses of oxides and oxynitrides, this method's mean error, and its root-mean-square error in a change, were: density 1% low and 5% (45 cases); Young's modulus 18% low and 21% (29 cases); index 1% high and 3% (34 cases); dielectric constant κ 3% low and 37% (76 cases); Tauc gap 13% low and 23% (31 cases, and 1 with no value). Over amorphous materials of all sorts, they were 1% high and 2% for 50 bond lengths, and 1% high and 13% for 53 coordination numbers. No formation energy or thermal conductivity was compared.", "properties": {"density": {"bar": "met", "least_change_taken_as_resolved": "12%"}, "Young's modulus": {"bar": "missed, with an error in a change of 21% (23% among films), against a bar of 11% and 64% for predicting no change", "least_change_taken_as_resolved": "26%"}, "refractive index": {"bar": "missed, with an error in a change of 4.1% among films, against a bar of 3.5% and 19% for predicting no change", "least_change_taken_as_resolved": "7%"}, "dielectric constant κ": {"bar": "missed, with an error in a change of 37% (45% among films), against a bar of 15% and 90% for predicting no change", "least_change_taken_as_resolved": "57%"}, "Tauc gap": {"bar": "missed, with an error in a change of 23%, against a bar of 9% and 39% for predicting no change", "least_change_taken_as_resolved": "26%"}, "mean bond length": {"bar": "missed, with an error in a change of 2.7% among films, against a bar of 2% and 22% for predicting no change", "least_change_taken_as_resolved": "4%"}, "mean coordination number": {"bar": "missed, with an error in a change of 13% (15% among films), against a bar of 10% and 69% for predicting no change", "least_change_taken_as_resolved": "17%"}}}, "atoms_in_the_cell": {"Al": 21, "Hf": 13, "Mg": 4, "N": 3, "O": 57}, "density_g_per_cm3": 5.704, "youngs_modulus_gpa": 137.341, "mean_coordination": 5.079, "mean_bond_length_angstrom": 1.964, "formation_energy_ev_per_atom": -3.247, "static_dielectric_constant": 14.006, "refractive_index": 1.862, "tauc_gap_ev": 5.396, "bulk_modulus_gpa": 122.808, "shear_modulus_gpa": 52.276, "electronic_dielectric_constant": 3.385, "hse06_gap_between_levels_at_gamma_ev": 4.771, "failures": [], "structure_from_the_learned_potential": {"cubic_cell_side_angstrom": 10.493, "positions_angstrom": {"Al": [[1.942, 1.244, 6.042], [6.144, 1.143, 6.497], [0.409, 2.774, 7.871], [4.129, 10.005, 6.5], [5.931, 8.912, 8.757], [9.099, 2.264, 0.074], [9.011, 8.809, 8.609], [10.248, 9.931, 0.796], [3.075, 4.128, 10.177], [7.869, 3.271, 7.764], [2.412, 6.891, 8.525], [3.204, 1.845, 8.64], [9.262, 5.872, 7.39], [0.884, 6.94, 5.786], [8.297, 2.199, 5.078], [2.109, 9.389, 4.429], [6.051, 2.828, 9.61], [2.604, 4.273, 6.82], [2.512, 6.407, 0.953], [1.943, 1.479, 0.706], [10.287, 2.032, 2.807]], "Hf": [[1.235, 9.625, 8.093], [3.303, 9.367, 0.506], [2.579, 4.21, 2.701], [10.478, 7.652, 2.539], [5.631, 9.245, 4.065], [3.906, 6.601, 5.408], [10.426, 4.197, 5.253], [9.109, 9.795, 5.216], [7.39, 6.043, 9.75], [7.627, 6.418, 4.452], [6.964, 10.36, 0.672], [5.248, 6.184, 1.982], [5.325, 3.92, 4.511]], "Mg": [[3.671, 0.954, 3.357], [8.502, 4.625, 2.132], [5.597, 5.461, 7.614], [0.149, 4.75, 9.881]], "N": [[1.986, 5.74, 9.835], [3.788, 4.975, 1.181], [9.638, 6.223, 5.624]], "O": [[2.007, 3.2, 0.895], [9.197, 8.807, 1.646], [0.561, 0.893, 1.623], [1.754, 5.357, 5.633], [6.57, 2.563, 5.225], [2.208, 7.605, 4.78], [3.507, 6.009, 7.405], [3.477, 1.241, 7.046], [5.495, 10.188, 7.609], [6.631, 6.885, 0.827], [5.953, 4.642, 9.479], [0.774, 1.012, 7.416], [2.789, 8.575, 9.087], [5.198, 9.478, 10.303], [3.767, 7.606, 1.327], [0.788, 3.394, 3.515], [7.545, 9.401, 9.28], [7.768, 0.583, 5.96], [6.311, 2.381, 7.778], [10.388, 9.4, 9.553], [6.443, 10.181, 2.581], [5.788, 7.319, 3.6], [8.863, 0.556, 0.381], [9.202, 2.877, 1.715], [9.199, 2.785, 6.633], [8.954, 5.267, 0.252], [0.251, 8.93, 4.161], [2.341, 9.733, 6.274], [4.647, 8.374, 5.877], [9.747, 9.299, 7.037], [1.386, 2.973, 6.157], [4.171, 3.982, 6.13], [7.956, 2.97, 9.468], [7.722, 5.012, 7.588], [5.969, 5.715, 5.598], [6.597, 4.92, 3.061], [2.281, 0.615, 9.61], [8.965, 6.377, 2.968], [6.311, 1.602, 0.352], [3.929, 2.881, 3.451], [7.699, 8.473, 4.806], [1.352, 6.043, 2.251], [3.281, 0.634, 1.461], [3.685, 9.433, 3.517], [3.914, 5.467, 3.735], [9.441, 1.15, 4.137], [1.298, 8.765, 1.242], [4.225, 2.758, 9.698], [1.945, 0.738, 4.361], [8.941, 7.07, 8.613], [2.267, 3.379, 8.394], [0.033, 2.661, 9.609], [10.479, 4.632, 7.784], [5.043, 0.419, 5.206], [6.056, 7.209, 8.473], [8.73, 3.813, 4.301], [1.154, 7.54, 7.433]]}}, "structure_relaxed_by_dft": {"cubic_cell_side_angstrom": 10.466, "positions_angstrom": {"Al": [[1.931, 1.238, 6.01], [6.117, 1.149, 6.486], [0.408, 2.764, 7.842], [4.114, 9.977, 6.49], [5.913, 8.892, 8.748], [9.077, 2.261, 0.073], [8.996, 8.794, 8.59], [10.221, 9.901, 0.789], [3.068, 4.124, 10.149], [7.843, 3.261, 7.751], [2.418, 6.881, 8.502], [3.2, 1.84, 8.614], [9.244, 5.872, 7.374], [0.882, 6.942, 5.761], [8.272, 2.183, 5.066], [2.102, 9.363, 4.39], [6.03, 2.82, 9.61], [2.599, 4.269, 6.798], [2.506, 6.388, 0.95], [1.936, 1.476, 0.698], [10.269, 2.015, 2.804]], "Hf": [[1.243, 9.606, 8.067], [3.293, 9.343, 0.522], [2.561, 4.194, 2.7], [10.449, 7.626, 2.526], [5.63, 9.216, 4.072], [3.907, 6.579, 5.38], [10.387, 4.192, 5.259], [9.077, 9.765, 5.204], [7.377, 6.038, 9.725], [7.597, 6.397, 4.443], [6.954, 10.329, 0.684], [5.231, 6.176, 1.965], [5.31, 3.899, 4.473]], "Mg": [[3.68, 0.947, 3.341], [8.479, 4.599, 2.143], [5.586, 5.437, 7.592], [0.158, 4.734, 9.856]], "N": [[1.982, 5.728, 9.806], [3.776, 4.959, 1.18], [9.608, 6.231, 5.606]], "O": [[1.995, 3.196, 0.894], [9.162, 8.782, 1.637], [0.559, 0.88, 1.615], [1.746, 5.35, 5.603], [6.549, 2.551, 5.21], [2.209, 7.586, 4.746], [3.501, 5.992, 7.378], [3.462, 1.236, 7.022], [5.479, 10.17, 7.601], [6.625, 6.904, 0.826], [5.93, 4.637, 9.48], [0.765, 1.011, 7.383], [2.807, 8.563, 9.057], [5.194, 9.453, 10.299], [3.76, 7.579, 1.327], [0.783, 3.376, 3.509], [7.529, 9.374, 9.263], [7.743, 0.577, 5.958], [6.275, 2.387, 7.764], [10.378, 9.365, 9.531], [6.468, 10.158, 2.603], [5.732, 7.287, 3.613], [8.845, 0.553, 0.363], [9.179, 2.857, 1.718], [9.169, 2.777, 6.616], [8.935, 5.245, 0.256], [0.241, 8.902, 4.157], [2.329, 9.713, 6.236], [4.634, 8.354, 5.87], [9.722, 9.273, 7.018], [1.386, 2.969, 6.135], [4.154, 3.968, 6.092], [7.923, 2.957, 9.453], [7.707, 5.004, 7.582], [5.957, 5.683, 5.585], [6.578, 4.9, 3.044], [2.268, 0.613, 9.578], [8.934, 6.36, 2.961], [6.292, 1.608, 0.395], [3.923, 2.863, 3.424], [7.659, 8.444, 4.811], [1.343, 6.025, 2.247], [3.273, 0.642, 1.454], [3.684, 9.404, 3.486], [3.905, 5.443, 3.711], [9.418, 1.138, 4.128], [1.296, 8.743, 1.243], [4.211, 2.739, 9.688], [1.932, 0.737, 4.326], [8.929, 7.058, 8.605], [2.265, 3.376, 8.372], [0.03, 2.662, 9.576], [10.456, 4.62, 7.735], [5.023, 0.42, 5.193], [6.047, 7.192, 8.441], [8.699, 3.804, 4.291], [1.164, 7.529, 7.409]]}}, "run_times": ["melt and quench on the learned potential PET-MAD-S 1.6 (with VASP's single points, to correct its pressure), 6 runs (98 to 100 atoms): 3,504 to 3,808 s each on 4 vCPUs (Intel Xeon).", "r²SCAN+rVV10 relaxation in VASP, 6 runs (98 to 100 atoms): 288 to 857 s each on 16 vCPUs (AMD EPYC, Intel Xeon).", "r²SCAN response to a field in VASP, 4 runs (98 to 100 atoms): 512 to 1,451 s each on 16 vCPUs (AMD EPYC, Intel Xeon).", "r²SCAN+rVV10 force constants in VASP, 4 runs (98 to 100 atoms): 563 to 931 s each on 16 vCPUs (AMD EPYC, Intel Xeon).", "r²SCAN+rVV10 elastic constants in VASP, 5 runs (98 to 100 atoms): 621 to 1,045 s each on 16 vCPUs (AMD EPYC, Intel Xeon).", "HSE06 levels in VASP, 4 runs (98 to 100 atoms): 171 to 203 s each on 16 vCPUs (AMD EPYC).", "r²SCAN optical spectrum in VASP, 4 runs (98 to 100 atoms): 316 to 791 s each on 16 vCPUs (AMD EPYC).", "r²SCAN+rVV10 elastic constants in VASP, with no result: 904 s on 16 vCPUs (AMD EPYC)."]}